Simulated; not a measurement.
{"formula": "YScIrO6", "space_group": "P-31c", "property": "phonon spectrum", "method": {"name": "harmonic phonons by finite displacements in r²SCAN", "program": "The DFT code for the forces and phonopy 4.13 for the interpolation, with our own scripts for the force constants and sums", "known_error": "In our tests of r²SCAN on magnetic insulators, mostly with a U, the highest optical frequency at Γ, without any longitudinal shift, was typically 1% from the measured one and at worst 35% (17 crystals), and the entropy, which lacks the spins' part, up to 22% too low (4)."}, "notes": ["The force constants are from frozen waves at 6 distinct wavevectors, on a superlattice that is at least 10 Å across.", "Its magnetic state has less symmetry than its space group, as has any distortion that comes with it, which can split modes, and where it makes two kinds of one named point, the softer is listed.", "The LO–TO splitting is from Born charges and ε∞ found by perturbation theory with PBEsol+U, on the crystal as relaxed in PBEsol+U, with a U of 2.5 eV on Ir, so the longitudinal modes and the highest frequency are less sure than the rest.", "The sums over the modes are given whether or not the crystal survives to each temperature, and leave out anharmonicity, thermal expansion and the spins' part.", "An instability between the calculated wavevectors could be missed, as could a weak one to a uniform strain.", "The Debye temperature is that of a Debye spectrum with the same mean frequency, and can lie far from the usual one, which rests on the sound waves.", "The dispersion's lines are in the reciprocal axes of the conventional cell, and run from Γ up to the wave that doubles the primitive cell. A point with * is interpolated, which is least sure for the lowest branches, and can make a real mode imaginary. At ζ = 0 the longitudinal modes have their shift for that direction. The moments make some equivalent directions unlike. Each line is only one of those, and its indices don't say which.", "The values leave out spin–orbit coupling.", "The remaining notes are on the crystal's structure and ground state.", "With spin–orbit coupling a gap in r²SCAN is usually too narrow, so it needn't be nearer the real one than the gap without.", "The magnetic orders were compared without spin–orbit coupling, which is strong on Ir, and can change which is lowest.", "r²SCAN can choose the wrong magnetic order, or give one to a crystal that really has none."], "caution": "The crystal's structure or ground state is in some doubt; see the notes after the results.", "values": {"has_imaginary_modes": false, "highest_frequency_cm-1": 736, "optical_frequencies_at_gamma_cm-1": [97, 97, 105, 126, 136, 136, 157, 162, 171, 171, 197, 197, 217, 231, 233, 273, 289, 291, 299, 301, 304, 316, 317, 324, 324, 331, 366, 405, 406, 426, 430, 435, 437, 447, 449, 453, 456, 560, 566, 566, 566, 569, 580, 581, 585, 588, 605, 607, 708, 725, 735], "frequencies_at_zone_boundary_cm-1": {"M": [48, 79, 84, 102, 111, 114, 122, 139, 141, 147, 151, 155, 186, 187, 226, 235, 239, 242, 258, 276, 284, 285, 286, 292, 303, 313, 318, 324, 365, 369, 423, 427, 428, 437, 438, 442, 454, 459, 480, 482, 551, 562, 573, 575, 577, 593, 597, 597, 606, 627, 684, 692, 701, 713], "A": [60, 60, 60, 60, 80, 80, 138, 138, 159, 159, 160, 160, 213, 213, 214, 214, 216, 216, 287, 287, 294, 294, 296, 296, 321, 321, 321, 321, 355, 355, 415, 415, 418, 418, 440, 440, 451, 451, 453, 453, 566, 566, 570, 570, 573, 573, 598, 598, 600, 600, 696, 696, 731, 731], "L": [82, 82, 84, 84, 110, 110, 129, 129, 142, 142, 162, 162, 175, 175, 228, 228, 246, 246, 273, 273, 282, 282, 289, 289, 312, 312, 316, 316, 367, 367, 430, 430, 433, 433, 435, 435, 456, 456, 482, 482, 559, 559, 571, 571, 582, 582, 594, 594, 619, 619, 691, 691, 705, 705]}, "dispersion_cm-1": {"(ζ, 0, 0)": {"ζ = 0": [0, 0, 0, 97, 97, 105, 126, 136, 140, 157, 162, 171, 185, 197, 197, 217, 231, 233, 273, 291, 299, 301, 304, 315, 317, 324, 324, 327, 331, 366, 405, 426, 430, 435, 437, 438, 448, 453, 456, 504, 560, 566, 566, 568, 573, 580, 585, 588, 605, 607, 655, 708, 725, 735], "ζ = 1/4*": [53, 66, 80, 95, 110, 114, 118, 135, 141, 148, 158, 161, 180, 195, 207, 211, 230, 239, 267, 290, 291, 295, 299, 305, 312, 313, 321, 328, 359, 363, 409, 425, 429, 439, 441, 447, 450, 455, 464, 493, 557, 563, 568, 568, 579, 584, 594, 597, 603, 614, 672, 704, 708, 732], "ζ = 1/2": [49, 80, 85, 102, 111, 114, 123, 140, 141, 146, 152, 154, 186, 186, 226, 235, 240, 242, 260, 276, 284, 285, 287, 293, 301, 313, 317, 323, 364, 369, 424, 425, 429, 438, 438, 445, 454, 461, 481, 483, 553, 562, 571, 572, 575, 592, 595, 598, 607, 627, 683, 703, 706, 716]}, "(ζ, ζ, 0)": {"ζ = 0": [0, 0, 0, 97, 97, 105, 126, 136, 140, 157, 162, 171, 184, 197, 197, 217, 231, 233, 273, 290, 299, 301, 304, 315, 317, 324, 324, 329, 331, 366, 406, 426, 430, 435, 437, 438, 447, 453, 456, 505, 560, 566, 566, 567, 573, 581, 585, 588, 605, 607, 656, 708, 725, 735], "ζ = 1/3*": [86, 90, 105, 108, 109, 111, 115, 118, 138, 141, 149, 159, 195, 195, 213, 222, 247, 248, 263, 264, 285, 285, 298, 298, 308, 308, 317, 320, 364, 368, 424, 424, 426, 434, 436, 444, 457, 458, 477, 478, 565, 567, 568, 571, 571, 579, 590, 591, 635, 636, 682, 699, 703, 709], "ζ = 1/2": [49, 80, 85, 102, 111, 114, 123, 140, 141, 146, 152, 154, 186, 186, 226, 235, 240, 242, 260, 276, 284, 285, 287, 293, 301, 313, 317, 323, 364, 369, 424, 425, 429, 438, 438, 445, 454, 461, 481, 483, 553, 562, 571, 572, 575, 592, 595, 598, 607, 627, 683, 703, 706, 716]}, "(0, 0, ζ)": {"ζ = 0": [0, 0, 0, 97, 97, 105, 129, 136, 136, 157, 171, 171, 197, 197, 200, 217, 231, 233, 285, 289, 291, 299, 301, 304, 316, 317, 324, 324, 331, 366, 405, 406, 426, 430, 437, 442, 447, 449, 453, 456, 565, 566, 566, 569, 580, 581, 585, 588, 605, 607, 659, 708, 725, 735], "ζ = 1/4*": [31, 31, 45, 85, 85, 100, 131, 145, 145, 149, 168, 168, 201, 202, 205, 219, 226, 227, 285, 291, 292, 295, 298, 299, 318, 319, 323, 323, 341, 364, 408, 410, 423, 426, 438, 442, 448, 451, 453, 455, 566, 566, 567, 569, 575, 577, 591, 593, 603, 605, 672, 708, 726, 735], "ζ = 1/2": [60, 60, 60, 60, 80, 80, 138, 138, 159, 159, 160, 160, 213, 213, 214, 214, 216, 216, 287, 287, 294, 294, 296, 296, 321, 321, 321, 321, 355, 355, 415, 415, 418, 418, 440, 440, 451, 451, 453, 453, 566, 566, 570, 570, 573, 573, 598, 598, 600, 600, 696, 696, 731, 731]}}, "density_of_states": {"bin_width_cm-1": 40, "percent_of_modes": [0, 3, 8, 9, 6, 6, 5, 13, 3, 3, 9, 8, 2, 1, 14, 4, 1, 5, 1]}, "mean_frequency_cm-1": 361, "mean_frequency_by_element_cm-1": {"Y": 160, "Sc": 265, "Ir": 200, "O": 438}, "debye_temperature_of_the_mean_frequency_K": 693, "widest_gap_cm-1": 46, "branch_groups": [{"branches": 30, "range_cm-1": [0, 375], "kinetic_energy_percent": {"O": 46, "Y": 20, "Ir": 17, "Sc": 17}}, {"branches": 10, "range_cm-1": [405, 505], "kinetic_energy_percent": {"O": 91}}, {"branches": 10, "range_cm-1": [551, 638], "kinetic_energy_percent": {"O": 94}}, {"branches": 4, "range_cm-1": [654, 736], "kinetic_energy_percent": {"O": 95}}], "zero_point_energy_meV_per_atom": 67.2, "vibrational_free_energy_meV_per_atom": {"50 K": 67, "100 K": 66, "200 K": 57, "298 K": 41, "600 K": -44, "1000 K": -212}, "vibrational_entropy_J_per_K_mol_atoms": {"50 K": 1.2, "100 K": 4.6, "200 K": 12.2, "298 K": 19.0, "600 K": 33.9, "1000 K": 46.1}, "isochoric_heat_capacity_J_per_K_mol_atoms": {"50 K": 2.8, "100 K": 7.4, "200 K": 14.9, "298 K": 19.0, "600 K": 23.1, "1000 K": 24.2}, "isochoric_specific_heat_at_298_K_J_per_g_K": 0.405, "mean_on_site_force_constant_N_per_m": {"Y": 160, "Sc": 227, "Ir": 747, "O": 207}, "rms_displacement_along_one_axis_at_298_K_Å": {"Y": 0.073, "Sc": 0.075, "Ir": 0.058, "O": 0.082}, "rms_displacement_along_one_axis_at_0_K_Å": {"Y": 0.037, "Sc": 0.043, "Ir": 0.027, "O": 0.056}, "rms_displacement_by_axis_at_298_K_Å": {"Y": {"c": 0.066, "perpendicular to c": 0.077}, "Sc": {"c": 0.09, "perpendicular to c": 0.066}, "Ir": {"c": 0.066, "perpendicular to c": 0.054}, "O": {"c": 0.087, "perpendicular to c": 0.08}}}, "structure": {"cell": {"a": 5.24, "c": 9.632}, "sites": [["Y", "2b", 0, 0, 0], ["Sc", "2c", "1/3", "2/3", 0.25], ["Ir", "2d", "2/3", "1/3", 0.25], ["O", "12i", 0.0241, 0.3661, 0.638]], "relaxed_in": "r²SCAN", "starting_structure": "a calculated one from the Alexandria database"}, "ground_state": {"method": "r²SCAN", "program": "dft", "energy_above_hull_meV_per_atom": 29, "magnetic_order": "antiferromagnetic", "kind_of_order_is_decided_in_this_method": false}, "notes_on_the_results": {"notes": ["The optical frequencies at Γ are without the shift of the longitudinal modes, which takes none above the highest.", "The zone's boundary is listed only where a wave doubles the cell. The softest mode there has 47% of its kinetic energy on Y, 25% on Ir, 15% on Sc and 13% on O. Y moves furthest.", "The forces are those of its calculated antiferromagnetic order at 0 K.", "The remaining notes are on the crystal's structure and ground state.", "The magnetic order is undecided, since the states that were compared may fill their orbitals differently.", "The ground state's band edges weren't searched for again with spin–orbit coupling, so its gap with that may be too wide.", "Without a U, the gap in r²SCAN of a compound with moments on an open d shell can be several times too narrow."]}, "run_times": {"this_property": ["r²SCAN single point, 134 runs (spin-polarised): from 64 s (36 atoms, 128 k-points) to 6.3 min (72 atoms, 4×4×4 k-mesh) on 16 vCPUs (AMD EPYC), summing to 6.7 h.", "PBEsol+U single point, 6 runs (36 atoms, 24 k-points, spin-polarised): 22 to 44 s each on 4 vCPUs (AMD EPYC), summing to 3.3 min.", "PBEsol+U single point, 2 runs (36 atoms, spin-polarised): 29 s (96 k-points) and 50 s (90 k-points) on 16 vCPUs (AMD EPYC).", "PBEsol+U search for the lowest filling of the orbitals (36 atoms, 6 k-points, spin-polarised, light settings): 36 s on 4 vCPUs (AMD EPYC).", "PBEsol+U relaxation (36 atoms, 54 k-points, spin-polarised, 6 steps): 26 s on 16 vCPUs (AMD EPYC).", "PBEsol+U single point with band energies, 3 runs (36 atoms, 90 k-points, spin-polarised): from 37 s (bands at 27 k-points) to 61 s (bands at 114 k-points) on 16 vCPUs (AMD EPYC), summing to 2.3 min.", "PBEsol+U DFPT permittivity and Born charges with their ground state (36 atoms, 90 k-points, further k-points of its own for the field's response, spin-polarised): 7.1 min on 16 vCPUs (AMD EPYC).", "phonopy, phonon spectrum and thermal properties from given force constants (18 atoms): 13 s on 4 vCPUs (Intel Xeon).", "phonopy, phonon density of states from given force constants (18 atoms): 5 s on 4 vCPUs (Intel Xeon).", "phonopy, phonon dispersion from given force constants (18 atoms): 1 s on 4 vCPUs (Intel Xeon).", "Together these used 110 vCPU-hours."]}}